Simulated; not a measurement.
{"formula": "Cs2PaCl6", "space_group": "P-3m1", "property": "magnetic ground state among collinear orders", "method": {"name": "r²SCAN+rVV10", "program": "dft", "known_error": "On compounds of Ce, Yb and the actinides in our tests, it told rightly whether a magnet has a net moment or is an antiferromagnet in 29 of 41, and gave moments to 30 of 43 that have no magnetic order. Its competing phases and elements may have used any of our builds. Put on one zero, their energies agreed within 0.13 meV per atom in nine of ten, but about one magnetic run in fifty ended in another state."}, "notes": ["The moments are spins alone, and a site's is that within a sphere whose radius is about 0.4 of its atom's shortest bond.", "The values with spin–orbit coupling rest on a further run, with no atom moved and the spins started along c. All the others leave it out.", "Few compounds of Pa have been made, so a missing competing phase is likelier than usual.", "A partly filled 5f shell has several states in r²SCAN, and a calculation can end in one that is up to 0.1 eV per atom above the lowest, with another gap and another ranking of the magnetic orders.", "The moments on protactinium are the spins alone, without the orbital moment, which opposes the spin and is usually as large or larger. The real moments on protactinium, and their order, may be quite different, or they may vanish.", "r²SCAN puts the filled 5f levels of protactinium too high and the empty ones too low, so the real gap may be much wider than r²SCAN's, as it was by 1.5 to 2 eV in our tests of three dioxides.", "With spin–orbit coupling a gap in r²SCAN+rVV10 is usually too narrow, so it needn't be nearer the real one than the gap without."], "caution": "Some of these results are doubtful; see the notes after them.", "structure": {"cell": {"a": 7.47, "c": 5.975}, "sites": [["Cs", "2d", "1/3", "2/3", 0.2631], ["Pa", "1a", 0, 0, 0], ["Cl", "6i", 0.1703, 0.8297, 0.7555]], "relaxed_in": "r²SCAN+rVV10", "starting_structure": "a calculated one, made by putting other elements into a structure from the Materials Project or the Crystallography Open Database and relaxing it with the learned potential PET-OMat"}, "values": {"magnetic_order": "ferromagnetic", "kind_of_order_is_decided_in_this_method": false, "net_moment_μB_per_formula_unit": 1.0, "magnetisation_T": 0.04, "site_moments_μB": {"Pa": 0.92}, "with_spin_orbit": {"sizes_of_spin_moments_μB": {"Pa": 0.85}, "net_spin_moment_μB_per_formula_unit": 0.94}, "without_it_on_the_same_k_points": {"sizes_of_spin_moments_μB": {"Pa": 0.92}, "net_spin_moment_μB_per_formula_unit": 1.0}, "list_of_orders": [{"order": "spins opposed in all of the Pa–Pa pairs at 5.97 Å and 2/3 at 7.47 Å", "energy_meV_per_magnetic_atom": -0.1}, {"order": "spins opposed in none of the Pa–Pa pairs at 5.97 Å and 2/3 at 7.47 Å", "energy_meV_per_magnetic_atom": -0.1}, {"order": "spins opposed in all of the Pa–Pa pairs at 5.97 Å and none at 7.47 Å", "energy_meV_per_magnetic_atom": 0.0}, {"order": "parallel spins", "energy_meV_per_magnetic_atom": 0}]}, "ground_state": {"method": "r²SCAN+rVV10", "program": "dft", "energy_above_hull_meV_per_atom": 0}, "notes_on_the_results": {"notes": ["By their coarse meshes of k-points, the list's energies can be several meV off.", "The lowest orders that were compared lie within 1 meV per magnetic atom of each other, so in this method the crystal would order only below about 10 K, if at all, unless other pairs of spins couple more strongly.", "The magnetic order is undecided, since the lowest states are too close to rank with confidence. One of them has opposed spins and no net moment, and the values are for another.", "No state is clearly lower than this one, of those found from five collinear starts. The list's distances and energies, per Pa, are from rougher runs with fewer k-points, on the structure relaxed from parallel spins. With the full k-points, and relaxed only where that promised a gain, the best other state lies 0.1 meV per Pa lower. That is so slight that parallel spins are shown by convention. The list leaves out the state without moments, which lies at +599."]}}